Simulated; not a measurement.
{"step": "ScCl3* + SiCl3* → ScCl2* + SiCl4*", "face": "ScSi(010)", "about": "Part of a network of reactions for the thermal atomic layer deposition of ScSi on itself. The slab was cut from the crystal at rev-vdW-DF2's lattice (a = 3.975, b = 9.870, c = 3.658 Å), and is 7.6 Å thick, with its lowest 50% of atoms held and Sc and Si outermost. In rev-vdW-DF2 it had the lowest surface energy of 26 endings of 9 low-index faces that aren't polar, each in its smallest cell, at chemical potentials midway between those of the film's equilibria with its two neighbouring solids. In rev-vdW-DF2's tests of this slab with Cl, CO and an adatom, a finer k-mesh than the energies' moved an energy of adsorption by up to 0.01 eV (0.6%), a wider cell (where the site was the same) by 0.007 eV (0.3%), and more held layers by 0.02 eV (1.1%), where the percentages are of those energies' mean size. Its low work function can bring the program's warning of density in the vacuum, but 7.5 Å more vacuum moved the energies of HN(CH₃)₂, CH₃ and Br by at most 0.001 eV (0.1% of their binding).", "method": "Plane-wave PAW DFT in our DFT code. rev-vdW-DF2 made the structures and vibrations, from starts that learned potentials proposed, and r²SCAN+rVV10, optB88-vdW and RPBE are single points on those structures. optB88-vdW is close kin to rev-vdW-DF2, so their agreement shows little, and RPBE has no dispersion, so it binds large fragments too weakly. A star marks what is adsorbed. Each fragment is alone in its cell on a clean face, where a film that grows is crowded and rough. Energies are electronic, with no zero-point energy unless they say so. The slab is Sc32Si32, with its lowest 32 atoms held, in a cell of 1.16 nm² by 27.5 Å, with a dipole correction. Its k-mesh is 2×2 shifted for structures and 3×3 for energies, which are extrapolated from a Gaussian smearing of 0.2 eV. Each energy had a search for lower electronic states. rev-vdW-DF2's also tested for a magnet, and the other methods have spin only where it found one. Wavenumbers are with the slab held still, so by the reduced mass the stretch of a bond to one of its atoms is too low, by up to about half where that atom is much the lighter. Reactants and products are each at their lowest found, and apart, from runs that aren't among those timed here. For a metal complex that any cycle doses, a whole silane, H2, O2, O3 and N2O, that is only among the forms in which it lands from the gas. Atoms count as bonded within 1.22 times the sum of their covalent radii plus 0.1 Å, and hollows of different stacking aren't told apart.", "search": "The learned potential PET-MAD began 36 scans and 80 guesses with the bonds half made, and refined the lowest. Another learned potential climbed from 32 copies of the lowest tops. DFT tried 1 of the lowest paths, and a lower one may exist. Moves between sites and conformers are taken to be faster than the step. One calculator jumped between all these structures, which is the likely cause of any warning on its trajectory's energy.", "known_errors": ["Against 15 barriers of small molecules on Ru, Rh, Ir and NiAl, derived from measurements (three are those of functionals that match molecular beams, one of them RPBE), the mean absolute error was 0.41 eV (46% of the mean size) in rev-vdW-DF2, 0.50 (55%) in r²SCAN+rVV10, 0.35 (39%) in optB88-vdW and 0.16 (18%) in RPBE. On average rev-vdW-DF2 put the 7 from the gas 0.56 eV (77%) too low, the 5 splittings on the surface 0.29 eV (31%) too low and the 3 recombinations 0.28 eV (22%) too high. In rev-vdW-DF2, 29 differences between them of over 0.2 eV (0.87 on average) were 58% off, and 86% had the right sign. So rev-vdW-DF2 missed our pass mark (0.2 eV and 25%, with differences under 50% off and 85% right in sign). RPBE met it. Trends between faces are barely tested. No measured case had a halogen, a precursor or a large ligand, or was on Mo or a silicide.", "In all 26 whole reactions that were checked against tabulated enthalpies (of metal halides, carbonyls and RuO₄), all four methods put the way from the gaseous precursor to the film too far uphill, by a mean 1.6 to 1.9 eV a molecule (47% to 57% of the mean size). Their spread doesn't show this error, and how it's shared among the steps is unknown.", "A random 162 steps were searched again on PET-MAD alone, about three times as hard and from another seed. In rev-vdW-DF2 its top was over 0.1 eV lower (about 14% of a typical barrier) in 24, and that much higher in 11. Only 10 of the lower ones were converged saddles that lead to the products, and those were at most 0.5 eV lower.", "As a test of the program alone, VASP made r²SCAN+rVV10 single points on the same structures for 1099 steps of smaller fragments without spin. Its barriers differed from our DFT code's by a mean 0.004 eV (0.6% of their mean size), and by at most 0.03."], "outcome": "On the lowest proposed path DFT couldn't converge this step's saddle, so the barrier is only an estimate, which may be too high or too low. The top is no stationary point: DFT relaxed it with its reacting coordinates held where PET-MAD's path was highest, and with springs on any other bond within the adsorbate that was about to part. Its distances from the slab were held too, as a first relaxation slid away from that point or was otherwise unsound. ", "in_rev-vdW-DF2": {"apart": {"ScCl3*": "Sc to 3 Sc and 1 Si; Cl to 1 Sc (×3)", "SiCl3*": "Si to 1 Sc; Cl to 1 Sc; Cl to 2 Sc", "ScCl2*": "Sc to 4 Sc and 1 Si; Cl to 1 Sc (×2)"}, "at_the_top": {"bonds_to_the_slab_Å": {"Sc1–Si(s)": [2.61], "Sc1–Sc(s)": [3.17, 3.21, 3.66, 3.68], "Cl2–Sc(s)": [2.61], "Cl3–Sc(s)": [2.62], "Cl5–Sc(s)": [2.67], "Cl7–Sc(s)": [2.66]}, "own_bonds_Å": {"Sc1–Cl2": 2.42, "Sc1–Cl3": 2.42, "Cl4–Si6": 2.1, "Cl5–Si6": 2.59, "Si6–Cl7": 2.59, "Si6–Cl8": 2.07}, "bader_charge_e": -1.32, "bader_charges_e": {"Sc1": 1.31, "Cl2": -0.73, "Cl3": -0.73, "Cl4": -0.76, "Cl5": -0.68, "Si6": 1.67, "Cl7": -0.68, "Cl8": -0.72}, "work_function_eV": {"clean": 2.93, "with_it": 4.68}, "d_band_centre_of_the_bonded_atoms_when_clean_eV": 1.38, "moment_of_the_cell_μB": 0.92, "largest_move_of_a_slab_atom_Å": 0.16, "wavenumbers_cm-1": "113i 82i 81i 44i 30i 11i 32 55 60 60 64 88 89 113 117 145 156 163 195 243 272 339 431 520", "structure_Å": "Sc1 0.00 0.00 2.21; Cl2 -0.91 -2.21 2.63; Cl3 2.14 1.05 2.64; Cl4 2.18 -2.05 3.79; Cl5 2.80 -5.64 2.69; Si6 3.73 -3.46 3.72; Cl7 5.81 -2.34 2.68; Cl8 4.26 -3.94 5.66; Si(s) -0.30 0.24 -0.37; Sc(s) -0.53 2.92 0.08; Sc(s) 2.39 0.28 0.15; Sc(s) -3.00 0.24 0.09; Sc(s) -0.12 -2.45 0.15; Sc(s) 2.80 -5.17 0.06; Sc(s) 5.35 -2.41 0.06"}}, "notes": ["SiCl4* has no energy, as it relaxed to SiCl3* + Cl*.", "Past the top further bonds part, to give ScCl3* + SiCl3*, so the path doesn't end at the equation's products, and any backward rate follows only from detailed balance."], "run_times": ["a search for a fragment's poses with the learned potential PET-MAD (68 atoms): 387 s on 16 vCPUs (Intel Xeon).", "a search for a step's saddles with the learned potential PET-MAD (72 atoms): 2,769 s on 16 vCPUs (Intel Xeon).", "rev-vdW-DF2 search for a saddle and its ends in our DFT code, with the learned potential PET-MAD choosing the steps (72 atoms): 7,508 s on 16 vCPUs (AMD EPYC).", "rev-vdW-DF2 relaxation of a slab in our DFT code (64 atoms): 66 s on 16 vCPUs (Intel Xeon).", "rev-vdW-DF2 single point on a slab in our DFT code, with a search for lower electronic states, 3 runs (64 to 72 atoms): 44 to 457 s each on 16 vCPUs (AMD EPYC, Intel Xeon).", "r²SCAN+rVV10 single point on a slab in our DFT code, with a search for lower electronic states, 2 runs (64 to 72 atoms): 309 to 451 s each on 16 vCPUs (AMD EPYC, Intel Xeon).", "optB88-vdW single point on a slab in our DFT code, with a search for lower electronic states, 2 runs (64 to 72 atoms): 57 to 286 s each on 16 vCPUs (AMD EPYC, Intel Xeon).", "RPBE single point on a slab in our DFT code, with a search for lower electronic states, 2 runs (64 to 72 atoms): 38 to 334 s each on 16 vCPUs (AMD EPYC).", "searches for saddles and their ends with a learned potential, and not DFT (72 atoms): 36 s on one shared H100.", "rev-vdW-DF2 relaxation of a held top in our DFT code, with the learned potential PET-MAD choosing the steps (72 atoms): 381 s on 16 vCPUs (AMD EPYC).", "rev-vdW-DF2 force constants of an adsorbate by finite differences in our DFT code, 2 runs (72 atoms): 669 to 689 s each on 16 vCPUs (Intel Xeon)."]}